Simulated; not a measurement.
{"material": "Hg₀.₀₆₂₅Mg₀.₉₃₇₅Te/In₀.₈₁₂₅Al₀.₁₈₇₅Sb on CdS₀.₁₈₇₅Te₀.₈₁₂₅(110)", "family": "junctions between semiconductors of different families", "design": {"substrate": "CdS0.1875Te0.8125", "face": "110", "first": "Hg0.0625Mg0.9375Te", "second": "In0.8125Al0.1875Sb"}, "junction": "Hg₀.₀₆₂₅Mg₀.₉₃₇₅Te/In₀.₈₁₂₅Al₀.₁₈₇₅Sb on CdS₀.₁₈₇₅Te₀.₈₁₂₅(110)", "substrate": "CdS0.1875Te0.8125", "face": "110", "method": "VASP. Each layer is strained to the substrate's lattice and relaxed in r²SCAN+rVV10. Its band edges are HSE06's, plus the shift that spin–orbit coupling gives the valence edge in r²SCAN. A superlattice of the two, relaxed in r²SCAN, lines them up. An alloy's conduction edge is the centre of its lowest unfolded valley. Its valence edge comes from the centre of its cell's three top levels, split again by the standard three-band formula, with its parents' calculated splitting under this strain and the cell's own strength of spin–orbit coupling.", "check_against_measurements": {"summary": "Against 14 measured junctions between families, the barrier for holes missed by 0.38 eV on average and by up to 0.75. Ten have germanium or its tin alloy as one side, six of them from one laboratory, and all ten steps came out too large in size. Only two join a III–V to a II–VI, and both came out about 0.2 eV too small. The other two, with silicon and copper chloride, came out 0.6 eV too small, and silicon-rich layers were left out of these rules after that was seen. Ten were measured on (001), where the offset depends on the interface's make-up, and all were calculated on (110). Barriers for electrons missed by 0.34 on average, their changes were no better than predicting none, and the gaps weren't scored.", "properties": {"barrier for holes": {"bar": "missed, with values 0.38 eV off on average against a bar of 0.34, though its error in a change is 0.17 where predicting no change has 0.49", "least_change_taken_as_resolved": "0.65 eV"}}, "failed": {"barrier for electrons": "an error in a change of 0.34 eV, against a bar of 0.17 and 0.33 for predicting no change"}}, "limits": "The atoms are at rest and the interfaces abrupt. Each layer is taken as coherent and uniform, whether or not it could be grown so. This method's gaps are mostly too small, by up to about 0.3 eV in cubic III–V compounds, 0.5 in cubic II–VI ones and 0.9 in ZnO, so it can close a narrow gap that is really open. Real interfaces between families mix and dope each other, which is left out. Against the centre of the top levels in cells of 256 atoms, in r²SCAN without spin–orbit coupling, an alloy's valence edge was mostly within 0.04 eV, but up to 0.12 too low in alloys of very unlike anions, whose highest, partly localised level lay up to 0.18 above it. The small cell also mixes the valleys, so the conduction edge can lie 0.3 eV above the cell's lowest level, and is then uncertain by about 0.1.", "definition": "A barrier is the step in energy that a carrier meets in passing from the first layer into the second, as the mean of the superlattice's two interfaces. For electrons it is the second layer's conduction edge less the first's, and for holes the first layer's valence edge less the second's.", "barriers_eV": {"HSE06": {"electrons": -0.948, "holes": -1.37}, "HSE06 with spin–orbit coupling": {"electrons": -0.948, "holes": -1.35}}, "alignment_as_calculated": "of type I, with both carriers in the second layer", "first_layer": {"material": "Hg0.0625Mg0.9375Te", "cell": "one special quasirandom structure of 32 atoms", "unstrained_a_by_Vegards_law_A": 6.457, "mean_strain_in_plane_percent": -0.84, "strain_along_growth_axis_percent": 0.73, "mean_tensile_stress_in_plane_GPa": -0.6, "mean_bond_lengths_A": {"Hg–Te": 2.837, "Mg–Te": 2.784}, "band_gap_eV": {"HSE06": 2.983, "HSE06 with spin–orbit coupling": 2.752}, "HSE06_valleys_above_conduction_edge_eV": {"Γ": [0.0], "X": [0.39, 0.39, 0.36], "Δ": [0.53, 0.53, 0.5], "L": [0.84, 0.84, 0.75, 0.75]}, "splitting_of_top_two_valence_bands_from_its_parents_under_this_strain_eV": 0.063, "small_cells_own_highest_level_above_the_valence_edge_eV": -0.006, "structure_before_relaxing": {"cell_A": [[9.055, 0.0, 0.0], [0.0, 12.806, 0.0], [0.0, 0.0, 9.178]], "symbols": ["Hg", "Te", "Mg", "Te", "Mg", "Te", "Mg", "Te", "Mg", "Te", "Mg", "Te", "Mg", "Te", "Mg", "Te", "Mg", "Te", "Mg", "Te", "Mg", "Te", "Mg", "Te", "Mg", "Te", "Mg", "Te", "Mg", "Te", "Mg", "Te"], "positions_A": [[0.0, 0.0, 1.147], [0.0, 1.601, 3.442], [2.264, 3.202, 3.442], [2.264, 4.802, 1.147], [0.0, 0.0, 5.736], [0.0, 1.601, 8.03], [2.264, 3.202, 8.03], [2.264, 4.802, 5.736], [0.0, 6.403, 1.147], [0.0, 8.004, 3.442], [2.264, 9.604, 3.442], [2.264, 11.205, 1.147], [0.0, 6.403, 5.736], [0.0, 8.004, 8.03], [2.264, 9.604, 8.03], [2.264, 11.205, 5.736], [4.528, 0.0, 1.147], [4.528, 1.601, 3.442], [6.791, 3.202, 3.442], [6.791, 4.802, 1.147], [4.528, 0.0, 5.736], [4.528, 1.601, 8.03], [6.791, 3.202, 8.03], [6.791, 4.802, 5.736], [4.528, 6.403, 1.147], [4.528, 8.004, 3.442], [6.791, 9.604, 3.442], [6.791, 11.205, 1.147], [4.528, 6.403, 5.736], [4.528, 8.004, 8.03], [6.791, 9.604, 8.03], [6.791, 11.205, 5.736]]}, "structure_after_relaxing": {"cell_A": [[9.055, 0.0, 0.0], [0.0, 12.806, 0.0], [0.0, 0.0, 9.198]], "symbols": ["Hg", "Te", "Mg", "Te", "Mg", "Te", "Mg", "Te", "Mg", "Te", "Mg", "Te", "Mg", "Te", "Mg", "Te", "Mg", "Te", "Mg", "Te", "Mg", "Te", "Mg", "Te", "Mg", "Te", "Mg", "Te", "Mg", "Te", "Mg", "Te"], "positions_A": [[-0.0, 0.026, 1.149], [0.0, 1.629, 3.49], [2.275, 3.221, 3.45], [2.264, 4.792, 1.15], [-0.0, -0.004, 5.749], [-0.0, 1.63, 8.007], [2.275, 3.222, 8.048], [2.265, 4.8, 5.749], [0.0, 6.404, 1.149], [0.0, 7.989, 3.447], [2.262, 9.604, 3.452], [2.302, 11.174, 1.15], [0.0, 6.408, 5.748], [-0.0, 7.988, 8.05], [2.263, 9.603, 8.047], [2.264, 11.189, 5.749], [4.528, 0.032, 1.15], [4.528, 1.593, 3.456], [6.78, 3.221, 3.45], [6.791, 4.792, 1.15], [4.528, -0.001, 5.749], [4.528, 1.594, 8.041], [6.78, 3.223, 8.048], [6.79, 4.8, 5.748], [4.528, 6.404, 1.149], [4.528, 7.988, 3.447], [6.793, 9.604, 3.452], [6.754, 11.174, 1.15], [4.528, 6.409, 5.747], [4.528, 7.987, 8.048], [6.793, 9.603, 8.047], [6.792, 11.189, 5.749]]}}, "second_layer": {"material": "In0.8125Al0.1875Sb", "cell": "one special quasirandom structure of 32 atoms", "unstrained_a_by_Vegards_law_A": 6.459, "mean_strain_in_plane_percent": -0.87, "strain_along_growth_axis_percent": 0.54, "mean_tensile_stress_in_plane_GPa": -0.8, "mean_bond_lengths_A": {"Al–Sb": 2.68, "In–Sb": 2.812}, "band_gap_eV": {"HSE06": 0.665, "HSE06 with spin–orbit coupling": 0.454}, "HSE06_valleys_above_conduction_edge_eV": {"Γ": [0.0], "L": [0.55, 0.55, 0.42, 0.42], "Δ": [1.0, 1.0, 0.9], "X": [1.11, 1.04, 0.92]}, "splitting_of_top_two_valence_bands_from_its_parents_under_this_strain_eV": 0.067, "small_cells_own_highest_level_above_the_valence_edge_eV": -0.004, "structure_before_relaxing": {"cell_A": [[9.055, 0.0, 0.0], [0.0, 12.806, 0.0], [0.0, 0.0, 9.182]], "symbols": ["In", "Sb", "In", "Sb", "In", "Sb", "In", "Sb", "In", "Sb", "In", "Sb", "In", "Sb", "In", "Sb", "In", "Sb", "In", "Sb", "Al", "Sb", "Al", "Sb", "In", "Sb", "In", "Sb", "Al", "Sb", "In", "Sb"], "positions_A": [[0.0, 0.0, 1.148], [0.0, 1.601, 3.443], [2.264, 3.202, 3.443], [2.264, 4.802, 1.148], [0.0, 0.0, 5.739], [0.0, 1.601, 8.034], [2.264, 3.202, 8.034], [2.264, 4.802, 5.739], [0.0, 6.403, 1.148], [0.0, 8.004, 3.443], [2.264, 9.604, 3.443], [2.264, 11.205, 1.148], [0.0, 6.403, 5.739], [0.0, 8.004, 8.034], [2.264, 9.604, 8.034], [2.264, 11.205, 5.739], [4.528, 0.0, 1.148], [4.528, 1.601, 3.443], [6.791, 3.202, 3.443], [6.791, 4.802, 1.148], [4.528, 0.0, 5.739], [4.528, 1.601, 8.034], [6.791, 3.202, 8.034], [6.791, 4.802, 5.739], [4.528, 6.403, 1.148], [4.528, 8.004, 3.443], [6.791, 9.604, 3.443], [6.791, 11.205, 1.148], [4.528, 6.403, 5.739], [4.528, 8.004, 8.034], [6.791, 9.604, 8.034], [6.791, 11.205, 5.739]]}, "structure_after_relaxing": {"cell_A": [[9.055, 0.0, 0.0], [0.0, 12.806, 0.0], [0.0, 0.0, 9.184]], "symbols": ["In", "Sb", "In", "Sb", "In", "Sb", "In", "Sb", "In", "Sb", "In", "Sb", "In", "Sb", "In", "Sb", "In", "Sb", "In", "Sb", "Al", "Sb", "Al", "Sb", "In", "Sb", "In", "Sb", "Al", "Sb", "In", "Sb"], "positions_A": [[-0.013, 0.032, 1.127], [0.0, 1.618, 3.451], [2.298, 3.21, 3.478], [2.272, 4.77, 1.149], [-0.011, 0.032, 5.758], [-0.087, 1.695, 8.024], [2.294, 3.205, 8.004], [2.349, 4.873, 5.742], [-0.023, 6.384, 1.133], [-0.007, 7.995, 3.452], [2.299, 9.612, 3.478], [2.273, 11.199, 1.141], [-0.02, 6.388, 5.753], [0.0, 8.02, 8.028], [2.298, 9.618, 8.005], [2.352, 11.299, 5.751], [4.54, 0.034, 1.129], [4.53, 1.515, 3.532], [6.758, 3.216, 3.474], [6.778, 4.693, 1.059], [4.543, 0.029, 5.757], [4.612, 1.593, 7.947], [6.758, 3.206, 8.004], [6.705, 4.794, 5.827], [4.546, 6.389, 1.137], [4.539, 7.894, 3.534], [6.76, 9.608, 3.477], [6.782, 11.175, 1.148], [4.546, 6.384, 5.756], [4.527, 7.917, 7.948], [6.758, 9.613, 8.004], [6.706, 11.276, 5.74]]}}, "superlattice_before_relaxing": {"cell_A": [[9.055, 0.0, 0.0], [0.0, 12.806, 0.0], [0.0, 0.0, 36.764]], "symbols": ["Hg", "Te", "Mg", "Te", "Mg", "Te", "Mg", "Te", "Mg", "Te", "Mg", "Te", "Mg", "Te", "Mg", "Te", "Mg", "Te", "Mg", "Te", "Mg", "Te", "Mg", "Te", "Mg", "Te", "Mg", "Te", "Mg", "Te", "Mg", "Te", "Hg", "Te", "Mg", "Te", "Mg", "Te", "Mg", "Te", "Mg", "Te", "Mg", "Te", "Mg", "Te", "Mg", "Te", "Mg", "Te", "Mg", "Te", "Mg", "Te", "Mg", "Te", "Mg", "Te", "Mg", "Te", "Mg", "Te", "Mg", "Te", "In", "Sb", "In", "Sb", "In", "Sb", "In", "Sb", "In", "Sb", "In", "Sb", "In", "Sb", "In", "Sb", "In", "Sb", "In", "Sb", "Al", "Sb", "Al", "Sb", "In", "Sb", "In", "Sb", "Al", "Sb", "In", "Sb", "In", "Sb", "In", "Sb", "In", "Sb", "In", "Sb", "In", "Sb", "In", "Sb", "In", "Sb", "In", "Sb", "In", "Sb", "In", "Sb", "Al", "Sb", "Al", "Sb", "In", "Sb", "In", "Sb", "Al", "Sb", "In", "Sb"], "positions_A": [[9.055, 0.026, 1.149], [0.0, 1.629, 3.49], [2.275, 3.221, 3.45], [2.264, 4.792, 1.15], [0.0, 12.802, 5.749], [9.055, 1.63, 8.007], [2.275, 3.222, 8.048], [2.265, 4.8, 5.749], [0.0, 6.404, 1.149], [0.0, 7.989, 3.447], [2.262, 9.604, 3.452], [2.302, 11.174, 1.15], [0.0, 6.408, 5.748], [9.055, 7.988, 8.05], [2.263, 9.603, 8.047], [2.264, 11.189, 5.749], [4.528, 0.032, 1.15], [4.528, 1.593, 3.456], [6.78, 3.221, 3.45], [6.791, 4.792, 1.15], [4.528, 12.805, 5.749], [4.528, 1.594, 8.041], [6.78, 3.223, 8.048], [6.79, 4.8, 5.748], [4.528, 6.404, 1.149], [4.528, 7.988, 3.447], [6.793, 9.604, 3.452], [6.754, 11.174, 1.15], [4.528, 6.409, 5.747], [4.528, 7.987, 8.048], [6.793, 9.603, 8.047], [6.792, 11.189, 5.749], [9.055, 0.026, 10.347], [0.0, 1.629, 12.688], [2.275, 3.221, 12.648], [2.264, 4.792, 10.348], [0.0, 12.802, 14.947], [9.055, 1.63, 17.205], [2.275, 3.222, 17.246], [2.265, 4.8, 14.947], [0.0, 6.404, 10.347], [0.0, 7.989, 12.645], [2.262, 9.604, 12.65], [2.302, 11.174, 10.348], [0.0, 6.408, 14.946], [9.055, 7.988, 17.248], [2.263, 9.603, 17.245], [2.264, 11.189, 14.947], [4.528, 0.032, 10.348], [4.528, 1.593, 12.654], [6.78, 3.221, 12.648], [6.791, 4.792, 10.348], [4.528, 12.805, 14.947], [4.528, 1.594, 17.239], [6.78, 3.223, 17.246], [6.79, 4.8, 14.946], [4.528, 6.404, 10.347], [4.528, 7.988, 12.645], [6.793, 9.604, 12.65], [6.754, 11.174, 10.348], [4.528, 6.409, 14.945], [4.528, 7.987, 17.246], [6.793, 9.603, 17.245], [6.792, 11.189, 14.947], [9.042, 0.032, 19.523], [0.0, 1.618, 21.847], [2.298, 3.21, 21.874], [2.272, 4.77, 19.545], [9.044, 0.032, 24.154], [8.968, 1.695, 26.42], [2.294, 3.205, 26.4], [2.349, 4.873, 24.138], [9.032, 6.384, 19.529], [9.048, 7.995, 21.847], [2.299, 9.612, 21.874], [2.273, 11.199, 19.537], [9.036, 6.388, 24.149], [0.0, 8.02, 26.424], [2.298, 9.618, 26.401], [2.352, 11.299, 24.147], [4.54, 0.034, 19.525], [4.53, 1.515, 21.928], [6.758, 3.216, 21.87], [6.778, 4.693, 19.455], [4.543, 0.029, 24.153], [4.612, 1.593, 26.343], [6.758, 3.206, 26.4], [6.705, 4.794, 24.223], [4.546, 6.389, 19.532], [4.539, 7.894, 21.93], [6.76, 9.608, 21.873], [6.782, 11.175, 19.544], [4.546, 6.384, 24.152], [4.527, 7.917, 26.344], [6.758, 9.613, 26.4], [6.706, 11.276, 24.136], [9.042, 0.032, 28.707], [0.0, 1.618, 31.031], [2.298, 3.21, 31.058], [2.272, 4.77, 28.729], [9.044, 0.032, 33.338], [8.968, 1.695, 35.604], [2.294, 3.205, 35.584], [2.349, 4.873, 33.322], [9.032, 6.384, 28.713], [9.048, 7.995, 31.032], [2.299, 9.612, 31.058], [2.273, 11.199, 28.721], [9.036, 6.388, 33.333], [0.0, 8.02, 35.608], [2.298, 9.618, 35.585], [2.352, 11.299, 33.331], [4.54, 0.034, 28.709], [4.53, 1.515, 31.112], [6.758, 3.216, 31.054], [6.778, 4.693, 28.639], [4.543, 0.029, 33.337], [4.612, 1.593, 35.527], [6.758, 3.206, 35.584], [6.705, 4.794, 33.407], [4.546, 6.389, 28.717], [4.539, 7.894, 31.114], [6.76, 9.608, 31.057], [6.782, 11.175, 28.728], [4.546, 6.384, 33.336], [4.527, 7.917, 35.528], [6.758, 9.613, 35.584], [6.706, 11.276, 33.32]]}, "superlattice_after_relaxing": {"cell_A": [[9.055, 0.0, 0.0], [0.0, 12.806, 0.0], [0.0, 0.0, 36.764]], "symbols": ["Hg", "Te", "Mg", "Te", "Mg", "Te", "Mg", "Te", "Mg", "Te", "Mg", "Te", "Mg", "Te", "Mg", "Te", "Mg", "Te", "Mg", "Te", "Mg", "Te", "Mg", "Te", "Mg", "Te", "Mg", "Te", "Mg", "Te", "Mg", "Te", "Hg", "Te", "Mg", "Te", "Mg", "Te", "Mg", "Te", "Mg", "Te", "Mg", "Te", "Mg", "Te", "Mg", "Te", "Mg", "Te", "Mg", "Te", "Mg", "Te", "Mg", "Te", "Mg", "Te", "Mg", "Te", "Mg", "Te", "Mg", "Te", "In", "Sb", "In", "Sb", "In", "Sb", "In", "Sb", "In", "Sb", "In", "Sb", "In", "Sb", "In", "Sb", "In", "Sb", "In", "Sb", "Al", "Sb", "Al", "Sb", "In", "Sb", "In", "Sb", "Al", "Sb", "In", "Sb", "In", "Sb", "In", "Sb", "In", "Sb", "In", "Sb", "In", "Sb", "In", "Sb", "In", "Sb", "In", "Sb", "In", "Sb", "In", "Sb", "Al", "Sb", "Al", "Sb", "In", "Sb", "In", "Sb", "Al", "Sb", "In", "Sb"], "positions_A": [[9.026, 0.151, 0.956], [-0.004, 1.516, 3.511], [2.255, 3.098, 3.492], [2.267, 4.726, 1.22], [-0.002, 12.698, 5.752], [9.052, 1.539, 7.996], [2.272, 3.129, 8.035], [2.267, 4.722, 5.753], [-0.01, 6.333, 1.162], [-0.008, 7.888, 3.472], [2.248, 9.52, 3.424], [2.259, 11.188, 1.181], [-0.004, 6.319, 5.767], [9.052, 7.908, 8.049], [2.262, 9.517, 8.018], [2.264, 11.093, 5.726], [4.536, -0.019, 1.142], [4.522, 1.507, 3.473], [6.792, 3.092, 3.438], [6.775, 4.66, 1.081], [4.523, 12.716, 5.751], [4.526, 1.506, 8.034], [6.778, 3.134, 8.009], [6.782, 4.716, 5.707], [4.527, 6.346, 1.148], [4.525, 7.911, 3.447], [6.797, 9.514, 3.458], [6.776, 11.149, 1.206], [4.524, 6.335, 5.744], [4.526, 7.904, 8.041], [6.789, 9.518, 8.026], [6.784, 11.101, 5.743], [9.053, -0.071, 10.335], [-0.001, 1.54, 12.675], [2.275, 3.125, 12.6], [2.264, 4.712, 10.321], [0.0, 12.699, 14.918], [9.056, 1.511, 17.198], [2.259, 3.138, 17.184], [2.266, 4.706, 14.886], [-0.003, 6.321, 10.335], [-0.001, 7.902, 12.629], [2.265, 9.511, 12.612], [2.307, 11.079, 10.318], [-0.001, 6.302, 14.911], [9.056, 7.916, 17.192], [2.259, 9.542, 17.195], [2.268, 11.105, 14.889], [4.526, -0.058, 10.333], [4.528, 1.503, 12.636], [6.779, 3.128, 12.601], [6.788, 4.706, 10.31], [4.528, 12.716, 14.926], [4.529, 1.528, 17.213], [6.798, 3.144, 17.213], [6.789, 4.699, 14.901], [4.528, 6.325, 10.335], [4.528, 7.893, 12.64], [6.789, 9.509, 12.61], [6.745, 11.081, 10.322], [4.529, 6.308, 14.935], [4.53, 7.934, 17.214], [6.798, 9.542, 17.181], [6.788, 11.107, 14.882], [9.059, -0.022, 19.663], [0.003, 1.737, 21.847], [2.306, 3.339, 21.834], [2.269, 4.782, 19.434], [9.041, 0.138, 24.151], [8.968, 1.792, 26.426], [2.293, 3.304, 26.411], [2.351, 4.961, 24.136], [9.06, 6.398, 19.67], [9.055, 8.131, 21.88], [2.308, 9.742, 21.892], [2.269, 11.159, 19.466], [9.037, 6.482, 24.157], [0.003, 8.113, 26.438], [2.298, 9.717, 26.42], [2.354, 11.411, 24.173], [4.527, -0.027, 19.665], [4.529, 1.623, 21.943], [6.754, 3.338, 21.888], [6.789, 4.781, 19.481], [4.547, 0.139, 24.171], [4.617, 1.697, 26.365], [6.762, 3.308, 26.435], [6.706, 4.887, 24.258], [4.526, 6.393, 19.673], [4.536, 8.015, 21.974], [6.755, 9.738, 21.842], [6.79, 11.173, 19.438], [4.546, 6.478, 24.175], [4.528, 8.016, 26.363], [6.761, 9.711, 26.407], [6.705, 11.374, 24.137], [9.043, 0.126, 28.708], [0.003, 1.707, 31.037], [2.299, 3.309, 31.09], [2.273, 4.865, 28.749], [9.045, 0.111, 33.338], [8.968, 1.819, 35.566], [2.351, 3.226, 35.521], [2.352, 4.998, 33.344], [9.036, 6.486, 28.738], [9.052, 8.09, 31.065], [2.301, 9.712, 31.09], [2.275, 11.293, 28.746], [9.035, 6.526, 33.401], [0.002, 8.052, 35.739], [2.301, 9.618, 35.54], [2.365, 11.4, 33.368], [4.542, 0.129, 28.724], [4.532, 1.612, 31.125], [6.764, 3.31, 31.085], [6.78, 4.794, 28.674], [4.548, 0.154, 33.365], [4.639, 1.599, 35.613], [6.72, 3.267, 35.54], [6.706, 4.913, 33.421], [4.546, 6.488, 28.733], [4.542, 7.998, 31.124], [6.765, 9.708, 31.086], [6.783, 11.268, 28.746], [4.55, 6.516, 33.359], [4.525, 7.921, 35.615], [6.753, 9.61, 35.549], [6.698, 11.371, 33.361]]}, "run_times": ["r²SCAN+rVV10 relaxation of a strained layer in VASP, 2 runs (32 atoms): 1,384 to 3,087 s each on 16 vCPUs (AMD EPYC).", "r²SCAN and HSE06 levels of a strained layer in VASP, 2 runs (32 atoms): 1,365 to 2,691 s each on 16 vCPUs (AMD EPYC).", "r²SCAN levels of a strained layer, without and with spin–orbit coupling, in VASP, 2 runs (32 atoms): 889 to 2,705 s each on 16 vCPUs (AMD EPYC).", "r²SCAN relaxation of the superlattice in VASP (128 atoms): 5,442 s on 60 vCPUs (Intel Xeon)."]}